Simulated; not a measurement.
{"formula": "CuGaCl4", "space_group": "P-42c", "property": "vacancy", "of": {"defect": "Ga vacancy", "charge": 0}, "method": {"name": "r²SCAN supercell, relaxed in a fixed cell", "program": "dft", "known_error": "In 25 pure metals the vacancy's energy was 0.3 eV from the measured one on average and up to 1.1 eV off, and five vacancies other than O's in compounds with a gap were 0.2 to 1.1 eV too low; no alloy or metallic compound was checked, and of magnetic compounds only two oxides, whose O vacancies were 0.3 and 0.9 eV too high."}, "notes": ["It is in a supercell of 60 atoms that repeats every 11.5 Å.", "In the compound the chemical potential of Ga is at most its element's, and wherever it is lower, the vacancy costs less by as much.", "Only the neutral defect was calculated, though in a crystal with a gap a charged one may cost less.", "The remaining notes are on the crystal's structure and ground state.", "r²SCAN puts Cu's and Ag's filled d levels too high, so such a compound's gap is typically 1 to 2 eV too narrow, and can close."], "caution": "Some of these results are doubtful; see the notes after them.", "values": {"formation_energy_with_its_atom_put_in_its_element_eV": 2.8, "the_same_with_no_atom_moved_eV": 5.74, "element_as": "α-Ga (space group Cmce)", "change_of_net_moment_muB": null}, "structure": {"cell": {"a": 5.43, "c": 10.141}, "sites": [["Cu", "2e", 0, 0, 0], ["Ga", "2b", 0.5, 0, 0.25], ["Cl", "8n", 0.2358, 0.2665, 0.6261]], "relaxed_in": "r²SCAN", "starting_structure": "a measured one from the Crystallography Open Database"}, "ground_state": {"method": "r²SCAN", "program": "dft", "energy_above_hull_meV_per_atom": 0, "magnetic_order": "none"}, "notes_on_the_results": {"notes": ["Relaxing moves the nearest atoms: 4 Cl by between 0.35 Å inwards and 0.31 Å outwards. The distances that shorten by 0.4 Å or more, to under 3.6 Å, are 1 Cl–Cu from 4.26 to 2.14 Å, 1 Cl–Cu from 4.37 to 2.23 Å, 1 Cl–Cu from 4.26 to 2.24 Å, 1 Cu–Cu from 5.07 to 2.98 Å, 1 Cu–Cu from 5.43 to 3.17 Å, 1 Cu–Cu from 5.07 to 3.31 Å and 2 more, which may include new bonds. Further out, 2 Cu move by 1.9 to 3.0 Å.", "It has no moment in this cell, where both spins share an odd number of electrons equally, though a lone vacancy would have at least one unpaired. A state with 3.0 μB lies 0.31 eV lower in this cell. It was set aside, since it lies higher once each has its estimated correction for band filling. That estimate is rough for such a vacancy, so its moment is unsure. The crystal's gap in r²SCAN is 2.32 eV, and the vacancy leaves 3.0 holes in the valence band or near it. Electrons or holes crowd the band of so small a cell, and an estimate of that, 0.98 eV, has been taken off the energy. Even so, the vacancy's energy can lie 0.5 eV from a lone one's.", "Many real oxides, nitrides and halides trap a hole on one or two anions beside a cation's vacancy, and a functional without exact exchange tends to spread it. So such a vacancy's empty levels may lie much deeper in the gap, and nothing here shows that it is a shallow acceptor.", "A learned potential (PET-OMat) gave DFT its first guess. It also pushed the atoms around this vacancy to look for other minima, and the lowest that it reached in that way led DFT to a higher form. Four further starting structures for DFT had a new bond between two of the vacancy's anions, or one anion moved into the empty site. One of the first kind gave the lowest form, though those anions moved apart again. The potential also relaxed nearby atoms of other elements into the empty site. Only its lowest result was a further starting structure for DFT, with one Cu moved in from 3.7 Å away. That gave no clearly lower form. No run began with a new bond between the anions around the site that the Cu left, which might lower the form with the moved Cu. Also relaxed: the same site from a starting structure with bonded anions, 0.09 eV higher (its largest move is Cu's 3.57 Å and its shortest new contact is Cl–Cu at 2.19 Å); the same site from the undistorted crystal, 0.43 eV higher, but 0.26 eV lower without our estimates for crowded bands (its largest move is Cu's 3.53 Å and its shortest new contact is Cl–Cu at 2.25 Å); the same site from its first guess, 0.19 eV higher (its largest move is Cu's 3.55 Å and its shortest new contact is Cl–Cu at 2.19 Å); the same site from a pushed guess, 2.07 eV higher."]}, "run_times": {"this_property": ["The learned potential PET-OMat, relaxations of a supercell with a vacancy (59 atoms, 1 defect position): 47 s on 16 vCPUs (AMD EPYC).", "r²SCAN relaxation in a fixed cell, 15 runs (8 k-points): from 1.9 min (59 atoms, 7 steps) to 7.1 min (59 atoms, spin-polarised, 14 steps) on 16 vCPUs (Intel Xeon), summing to 72 min.", "r²SCAN single point, 21 runs (59 atoms): from 45 s (8 k-points) to 2.3 min (8 k-points, spin-polarised) on 16 vCPUs (Intel Xeon), summing to 35 min.", "r²SCAN single point, 2 runs (12 atoms): 21 s (40 k-points) and 27 s (60 k-points) on 4 vCPUs (Intel Xeon).", "r²SCAN relaxation in a fixed cell, 2 runs (59 atoms, 8 k-points, 7 steps): 1.9 min and 6.8 min (spin-polarised) on 16 vCPUs (Intel Xeon).", "r²SCAN single point, 3 runs (59 atoms, 8 k-points, spin-polarised): 6.2 to 9.7 min each on 4 vCPUs (Intel Xeon), summing to 25 min.", "Together these used 33 vCPU-hours.", "Its runs, timed or not, include those on the perfect crystal, but not any shared ones behind its element's energy.", "Besides those, the learned potential PET-OMat, relaxations with an atom of another element moved into the empty site: 7 min on 16 vCPUs (AMD EPYC), for 64 vacancies at once."]}}